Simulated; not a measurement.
{"formula": "Rb5SrNbAs4", "space_group": "Cc", "property": "electric field gradients and quadrupole couplings", "method": {"name": "r²SCAN+rVV10", "program": "dft", "known_error": "In our tests on 74 crystals, 83 quadrupole couplings of various elements lay typically 10% from the measured ones, and within 25% four times in five, though small ones can be far off."}, "notes": ["The gradients are for atoms at rest. Vzz is the tensor's principal value of largest size. A coupling is the size of eQVzz/h, for the isotope's tabulated quadrupole moment Q (Stone, IAEA, INDC(NDS)-0833, 2021). A site's number counts its element's sites in the structure's order.", "The remaining notes are on the crystal's structure and ground state.", "The gap in r²SCAN+rVV10 is typically 20 to 30% too narrow, by our tests."], "caution": "Some of these results are doubtful; see the notes after them.", "values": {"sites": {"Rb1": {"Vzz_1e21_V_per_m2": -7.05, "asymmetry": 0.19, "isotope": "87Rb", "quadrupole_coupling_size_MHz": 22.7, "highest_NQR_line_MHz": 11.4}, "Rb2": {"Vzz_1e21_V_per_m2": -5.68, "asymmetry": 0.74, "isotope": "87Rb", "quadrupole_coupling_size_MHz": 18.3, "highest_NQR_line_MHz": 9.98}, "Rb3": {"Vzz_1e21_V_per_m2": -4.27, "asymmetry": 0.98, "isotope": "87Rb", "quadrupole_coupling_size_MHz": 13.8, "highest_NQR_line_MHz": 7.93}, "Rb4": {"Vzz_1e21_V_per_m2": 3.72, "asymmetry": 0.62, "isotope": "87Rb", "quadrupole_coupling_size_MHz": 12.0, "highest_NQR_line_MHz": 6.37}, "Rb5": {"Vzz_1e21_V_per_m2": 5.67, "asymmetry": 0.95, "isotope": "87Rb", "quadrupole_coupling_size_MHz": 18.3, "highest_NQR_line_MHz": 10.4}, "Sr": {"Vzz_1e21_V_per_m2": -6.12, "asymmetry": 0.67, "isotope": "87Sr", "quadrupole_coupling_size_MHz": 45.1, "highest_NQR_line_MHz": 7.24}, "Nb": {"Vzz_1e21_V_per_m2": 1.39, "asymmetry": 0.87, "isotope": "93Nb", "quadrupole_coupling_size_MHz": 10.7, "highest_NQR_line_MHz": 1.67}, "As1": {"Vzz_1e21_V_per_m2": -6.28, "asymmetry": 0.49, "Vzz_axis": "at 13° to its shortest bond (to Nb)", "isotope": "75As", "quadrupole_coupling_size_MHz": 47.2, "highest_NQR_line_MHz": 24.5}, "As2": {"Vzz_1e21_V_per_m2": -3.96, "asymmetry": 0.3, "Vzz_axis": "towards a neighbouring Nb", "isotope": "75As", "quadrupole_coupling_size_MHz": 29.7, "highest_NQR_line_MHz": 15.1}, "As3": {"Vzz_1e21_V_per_m2": -3.62, "asymmetry": 0.65, "Vzz_axis": "towards a neighbouring Nb", "isotope": "75As", "quadrupole_coupling_size_MHz": 27.2, "highest_NQR_line_MHz": 14.6}, "As4": {"Vzz_1e21_V_per_m2": -4.35, "asymmetry": 0.92, "Vzz_axis": "towards a neighbouring Nb", "isotope": "75As", "quadrupole_coupling_size_MHz": 32.7, "highest_NQR_line_MHz": 18.5}}}, "structure": {"cell": {"a": 10.579, "b": 18.542, "c": 8.009, "beta": 94.17}, "sites": [["Rb", "4a", 0, 0.0278, 0], ["Rb", "4a", 0.0073, 0.3624, 0.3102], ["Rb", "4a", 0.2313, 0.4284, 0.7587], ["Rb", "4a", 0.2939, 0.0678, 0.3417], ["Rb", "4a", 0.2962, 0.2652, 0.4976], ["Sr", "4a", 0.2035, 0.2355, 0.0051], ["Nb", "4a", 0.0037, 0.1711, 0.6037], ["As", "4a", 0.0216, 0.1738, 0.2949], ["As", "4a", 0.1937, 0.1091, 0.7378], ["As", "4a", 0.3013, 0.3899, 0.1676], ["As", "4a", 0.4973, 0.2024, 0.2119]], "relaxed_in": "r²SCAN+rVV10", "starting_structure": "a guess, made by putting other elements into another crystal's structure, and relaxing or resizing it with learned potentials"}, "ground_state": {"method": "r²SCAN+rVV10", "program": "dft", "energy_above_hull_meV_per_atom": 0, "magnetic_order": "none"}, "notes_on_the_results": {"notes": ["By Löwdin's projections, As1's p orbital along the axis of Vzz holds 1.40 electrons, and the two across it 1.47 each on average; As2's p orbital along the axis of Vzz holds 1.40 electrons, and the two across it 1.47 each on average; As4's p orbital along the axis of Vzz holds 1.39 electrons, and the two across it 1.45 each on average. These counts move charge from anions to cations, so they compare only between sites with like neighbours, and to about 0.03 electron. In our tests an imbalance of under 0.2 electron followed the gradient poorly.", "Where the asymmetry is near 1, Vzz's sign and axis say little."]}, "run_times": {"this_property": ["r²SCAN+rVV10 single point with electric field gradients (22 atoms, 48 k-points): 48 s on 16 vCPUs (Intel Xeon).", "r²SCAN+rVV10 single point (22 atoms, 48 k-points): 61 s on 16 vCPUs (Intel Xeon).", "Together these used 29 vCPU-minutes."]}}